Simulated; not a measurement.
{"formula": "GdSiBO5", "space_group": "P3_1", "property": "refractive index and optical absorption", "method": {"name": "r²SCAN by independent particles, moved to HSE06's gap, without excitons, local fields, phonons or spin–orbit coupling", "program": "dft", "known_error": "We have no test on magnets, and in our tests on 54 other crystals with direct gaps over 1.2 eV, it missed the refractive index measured below the gap by 3% on average."}, "notes": ["In a magnet one shift for all transitions is crude, and those within an ion's own shell, which colour many such crystals, are missing. r²SCAN misplaces the f levels of Gd, so the transitions from or to them are unreliable.", "The onsets share the error of HSE06's gap. In our tests on 19 crystals other than halides to which it gave over 6 eV, HSE06 missed the measured gap, mostly an edge of absorption, by 0.65 eV on average, and was usually too narrow.", "Coordinates of k are in the reciprocal axes of the conventional cell.", "The remaining notes are on the crystal's structure and ground state.", "The gap in r²SCAN is typically 20 to 30% too narrow, by our tests.", "r²SCAN can choose the wrong magnetic order, or give one to a crystal that really has none."], "caution": "The crystal's structure or ground state is in some doubt; see the notes after the results.", "values": {"refractive_index_at_long_wavelengths": 1.71, "electronic_permittivity": 2.91, "refractive_index_at_589_nm": 1.72, "refractive_index_at_589_nm_by_polarisation": {"across c": 1.71, "along c": 1.73}, "birefringence_at_long_wavelengths": 0.012, "birefringence_at_589_nm": 0.013, "abbe_number": 91, "onset_of_direct_absorption_at_1_per_μm_eV": 7.39, "onset_above_band_gap_eV": 0.29, "onset_of_direct_absorption_at_10_per_μm_eV": 9.34, "direct_absorption_at_589_nm_per_μm": 0, "efficiency_of_an_ideal_solar_cell_0.5_μm_thick_by_direct_absorption_percent": 0.0}, "structure": {"cell": {"a": 6.729, "c": 6.564}, "sites": [["Gd", "3a", 0.0008, 0.4196, 0], ["Si", "3a", 0.0014, 0.4234, 0.4976], ["B", "3a", 0.1177, 0.1003, 0.3653], ["O", "3a", 0.0725, 0.015, 0.5708], ["O", "3a", 0.141, 0.3348, 0.3488], ["O", "3a", 0.1493, 0.6102, 0.668], ["O", "3a", 0.3561, 0.1588, 0.3082], ["O", "3a", 0.5214, 0.3842, 0.6645]], "relaxed_in": "r²SCAN", "starting_structure": "a calculated one from the Open Quantum Materials Database"}, "ground_state": {"method": "r²SCAN", "program": "dft", "energy_above_hull_meV_per_atom": 1, "magnetic_order": "ferromagnetic", "kind_of_order_is_decided_in_this_method": false}, "notes_on_the_results": {"notes": ["Every transition is moved up by 2.82 eV, which makes the least direct gap 7.16 eV, as in HSE06. The band gap in HSE06 is 7.10 eV, and without a phonon or the flip of a spin nothing is absorbed between the two.", "The transition across r²SCAN's least direct gap, at a point near k = (0.67, −0.33, 0.01), is forbidden or nearly so: its Kane energy 2|p|²/m is under 0.01 eV. The first transition at that point whose mean Kane energy is 1 eV or more lies 3.04 eV higher.", "Some polarisation reaches 1 per μm at 7.35 eV, and at 7.61 eV all of them do, a spread of 0.26 eV. By axis, it is first reached at 7.35 eV across c and 7.61 eV along c. In between, the strongest absorption falls back to 1.2 per μm, at 7.51 eV.", "Up to 14 eV, the mean ε₂, smoothed by 0.1 eV, has peaks of 0.37 at 8.4 eV and 4.0 at 12.4 eV.", "The remaining notes are on the crystal's structure and ground state.", "Learned potentials relaxed some other structures of this formula and put them higher, and DFT didn't calculate them, so one may still be lower.", "The magnetic order is undecided, since the lowest states are too close to rank with confidence."]}, "run_times": {"this_property": ["HSE06 single point with band energies (24 atoms, 3×3×3 k-mesh, bands at 3 k-points, spin-polarised): 34 s on 16 vCPUs (AMD EPYC).", "r²SCAN single point with independent-particle optics (24 atoms, 180 k-points, 45-point k-mesh for the optics, 190 bands, k·p interpolation between the k-points, spin-polarised): 2.7 min on 16 vCPUs (Intel Xeon).", "r²SCAN single point with independent-particle optics (24 atoms, 180 k-points, 1 k-point for the optics, 74 empty bands, spin-polarised): 2.9 min on 16 vCPUs (Intel Xeon).", "Together these used 98 vCPU-minutes."]}}